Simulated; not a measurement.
{"formula": "Cs2CuBr4", "space_group": "Pnma", "property": "altermagnetism and spin splitting", "method": {"name": "r²SCAN+U+rVV10 (U = 3 eV on Cu)", "program": "dft", "known_error": "Its classing of a given order agreed with a second analysis for all 137 antiferromagnets in our tests, so it is as sure as the calculated order and structure."}, "notes": ["These values belong to the calculated collinear order, which may well not be the real one, and another order would have others.", "In the calculated order, spins are opposed in half of the Cu–Cu pairs at 6.42 Å and in all at 6.65 Å. The real crystal's pattern can be another.", "The remaining notes are on the crystal's structure and ground state.", "In our tests on five chlorides and bromides, the gap in r²SCAN with a U was up to 1.5 eV too narrow.", "r²SCAN+U+rVV10 can choose the wrong magnetic order, or give one to a crystal that really has none."], "caution": "Some of these results are doubtful; see the notes after them.", "structure": {"cell": {"a": 10.092, "b": 7.851, "c": 12.76}, "sites": [["Cs", "4c", 0.0067, 0.25, 0.1657], ["Cs", "4c", 0.1265, 0.25, 0.6076], ["Cu", "4c", 0.2299, 0.25, 0.9196], ["Br", "4c", -0.0026, 0.25, 0.8799], ["Br", "4c", 0.3474, 0.25, 0.0817], ["Br", "8d", 0.2028, 0.0183, 0.3552]], "relaxed_in": "r²SCAN+U+rVV10 (U = 3 eV on Cu)", "starting_structure": "a measured one from the Crystallography Open Database"}, "values": {"is_altermagnet": false, "largest_spin_moment_within_a_sphere_μB": 0.5, "best_other_order_less_best_altermagnet_meV_per_magnetic_atom": -0.8}, "ground_state": {"method": "r²SCAN+U+rVV10", "program": "dft", "energy_above_hull_meV_per_atom": 5, "magnetic_order": "antiferromagnetic"}, "notes_on_the_results": {"notes": ["It isn't an altermagnet, since a translation takes one spin's atoms to the other's, which makes the two spins' bands the same at every k-point. Of the orders that were searched, the best altermagnet lies within 1 meV per Cu of it, which is too close to rank. That compares the best order of each sort on the structure and k-points of the search's rougher runs, and so leaves out what each gains by relaxing."]}}